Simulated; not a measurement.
{"formula": "Mg5AuGa4", "space_group": "P4/mmm", "property": "orbital make-up of the electronic states", "method": {"name": "r²SCAN, with Löwdin's projections of the states", "program": "our DFT code", "known_error": "In our tests on 61 crystals, our DFT code and VASP agreed within 0.05 eV on a centre and 1 point on a share nine times in ten, but another choice of orbitals often changes a share by 10 to 60% of itself, and typically moves a centre by 0.1 eV, or by 0.3 for an early metal's d and 0.7 for a metal's p."}, "notes": ["Our DFT code projects the states on free atoms' orbitals, made orthogonal by Löwdin's method, and our own script averages over energy, so counts and shares are approximate.", "A shell's centre is the mean energy of the middle 80% of its filled states, over all its element's atoms, and its marks are the means around their 10% and 90% points. Its count includes its share of the bonds, so a formally empty shell has one too.", "Energies are from the Fermi level, and states are counted down to −12 eV, or −17 for Ga 4s and Ga 4p. A shell may have gaps between its marks, so its centre is a mean and needn't be a level. Weight in a distant band can pull a mark far out, and the centre too.", "Densities of states are of both spins, and are converged to about 5%, except beside narrow peaks and in dips. Those at the Fermi level are averaged over about 0.1 eV, so beside a steep edge they take in its tail.", "The rest of the states lies in shells that aren't named, such as most elements' outer s, or in no orbital, as between the atoms. Most metals' empty p shells aren't projected on, so their neighbours' counts and shares take in part of that weight.", "These states are calculated without spin–orbit coupling, which would split Au 5d."], "structure": {"cell": {"a": 3.365, "c": 16.232}, "sites": [["Mg", "1a", 0, 0, 0], ["Mg", "2g", 0, 0, 0.2023], ["Mg", "2g", 0, 0, 0.4054], ["Au", "1d", 0.5, 0.5, 0.5], ["Ga", "2h", 0.5, 0.5, 0.1015], ["Ga", "2h", 0.5, 0.5, 0.3024]], "relaxed_in": "r²SCAN", "starting_structure": "a calculated one from the Alexandria database"}, "values": {"filled_shells": {"Au 5d": {"electrons_per_atom": 9.8, "centre_eV": -5.2, "lower_mark_eV": -6.1, "upper_mark_eV": -4.1}, "Ga 4s": {"electrons_per_atom": 1.6, "centre_eV": -5.98, "lower_mark_eV": -8.9, "upper_mark_eV": -1.5}, "Ga 4p": {"electrons_per_atom": 2.8, "centre_eV": -3.08, "lower_mark_eV": -7.1, "upper_mark_eV": -0.6}}, "states_at_the_fermi_level_per_eV_per_atom": 0.32, "mean_states_per_eV_per_atom_in_ranges_from_the_fermi_level": {"−1.5 to 0 eV": 0.31, "−0.3 to 0 eV": 0.31, "0 to 0.3 eV": 0.31, "0 to 1.5 eV": 0.33}, "shares_at_the_fermi_level_percent": {"Ga 4p": 54, "Ga 4s": 14, "Au 5d": 2, "the rest": 31}, "states_at_the_fermi_level_per_eV_per_atom_of_its_element": {"Au 5d": 0.049, "Ga 4s": 0.11, "Ga 4p": 0.44}}, "ground_state": {"method": "r²SCAN", "program": "our DFT code", "energy_above_hull_meV_per_atom": 50, "magnetic_order": "none"}, "notes_on_the_results": {"notes": ["Within 1.5 eV of the Fermi level the density of states, per eV and atom and averaged over about 0.1 eV, is highest (0.37) at +1.10 eV. Within 1.5 eV of the Fermi level it is lowest (0.30) at −0.05 eV."]}, "run_times": {"this_property": ["Our DFT code, r²SCAN single point with density of states (10 atoms, 363 k-points, 1,600-point k-mesh for the density of states): 14 s on 16 vCPUs (AMD EPYC)."]}}